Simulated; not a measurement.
{"formula": "Sr3Ca4Sn4", "space_group": "Immm", "property": "band gap", "method": {"name": "HSE06, without phonons or spin–orbit coupling, but for the values that name the coupling", "program": "dft", "known_error": "In our tests on 27 semiconductors to which it gave under 1 eV, HSE06 missed the measured gap by 0.2 eV on average."}, "notes": ["The change that spin–orbit coupling makes to the gap is from HSE06 made self-consistent with it.", "Coordinates of k are in the reciprocal axes of the conventional cell."], "structure": {"cell": {"a": 5.211, "b": 8.359, "c": 17.514}, "sites": [["Sr", "2a", 0, 0, 0], ["Sr", "4j", 0.5, 0, 0.3931], ["Ca", "8l", 0, 0.2907, 0.3261], ["Sn", "4h", 0, 0.1827, 0.5], ["Sn", "4i", 0, 0, 0.2103]], "relaxed_in": "r²SCAN", "starting_structure": "a calculated one from the Alexandria database"}, "values": {"band_gap_eV": 0.31, "gap_type": "direct", "valence_top_at": "zone-boundary point k = (0, 0.5, 0.5)", "conduction_bottom_at": "zone-boundary point k = (0, 0.5, 0.5)", "least_direct_gap_eV": 0.31, "band_gap_with_spin_orbit_eV": 0.28, "least_direct_gap_with_spin_orbit_eV": 0.28}, "ground_state": {"method": "r²SCAN", "program": "dft", "energy_above_hull_meV_per_atom": 64, "band_gap_eV": 0.2, "band_gap_with_spin_orbit_eV": 0.17, "magnetic_order": "none"}, "notes_on_the_results": {"notes": ["The coupling changes the ground state's gap by at most a third, and on average narrows its direct gaps by under a third of the least one, so the bands are taken not to be inverted by it."]}, "run_times": {"this_property": ["HSE06 single point with band energies, 22 runs (11 atoms): from 9 s (16 k-points, bands at 3 k-points) to 60 s (48 k-points, bands at 11 k-points) on 16 vCPUs, summing to 11 min.", "HSE06+SOC single point with band energies, 4 runs (11 atoms, 32 k-points): from 1.8 min (bands at 1 k-point) to 3.2 min (bands at 15 k-points) on 32 vCPUs (Intel Xeon), summing to 9.7 min.", "Together these used 8.1 vCPU-hours."]}}